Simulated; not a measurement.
{"formula": "Y3Zn2In4", "space_group": "C2/m", "property": "optical response and colour of a metal", "method": {"name": "r²SCAN", "program": "dft", "known_error": "In our tests on 21 metals, its reflectance near 633 nm missed the measured one by 4 percentage points in the median, but by 19 to 28 in copper, TiN and AuAl₂, and in an earlier test by 38 in VN."}, "notes": ["The spectrum is that of independent particles, without local fields or spin–orbit coupling. The free electrons' damping isn't calculated, but taken as 0.1 eV. The transitions between bands are smeared by 0.1 eV, and their lifetimes, which would smooth peaks and dips, are left out.", "A reflectance is a flat surface's at normal incidence, and the colour is that of its mirror reflection in daylight. They and ε are means over polarisations. The film is free-standing and has that mean ε, and the sunlight is AM1.5G. The sphere is far smaller than the wavelength, and a value for a range is a mean over photon energy. The dip is the lowest clear local minimum from 390 to 750 nm, and its place is only rough.", "The lowest plasmon is taken as the first energy at which ε₁ rises through zero with an ε₂ under 2, or under 5 if that zero is sharp. The strongest peak of energy loss can lie far higher. Over 8 eV ε₁ often grazes zero, so the plasmon can be many eV wide, and another zero could have counted. Its energy hasn't been tested against measurement."], "values": {"unscreened_plasma_energy_of_free_electrons_eV": 4.1, "least_unscreened_plasma_energy_over_polarisations_eV": 3.75, "polarisation_of_plasmon_and_onset": "in the direction in which the crystal conducts best", "lowest_plasmon_eV": 12.83, "interband_onset_eV": null, "reflectance_percent": {"450 nm": 52, "550 nm": 50, "633 nm": 49, "650 nm": 49}, "permittivity_at_633_nm": {"ε1": 4.1, "ε2": 18}, "dip_in_reflectance": {"wavelength_nm": 600, "reflectance_percent": 49}, "interband_ε2": {"0.5 eV": 45, "0.75 eV": 25, "1 eV": 20, "1.25 eV": 21, "1.5 eV": 22, "2 eV": 18, "3 eV": 15, "5 eV": 7.2}, "colour_CIELAB": {"L*": 76, "a*": -2, "b*": -2, "C*": 2}, "sunlight_absorbed_by_an_opaque_piece_percent": 45, "daylight_through_a_10_nm_film_percent": 23, "width_of_hyperbolic_range_eV": 0.0, "absorption_of_a_small_sphere_in_water_um2_per_um3": {"400 to 700 nm": 14, "700 to 1350 nm": 6.1}, "mean_interband_ε2_from_800_to_2500_nm": 24}, "structure": {"cell": {"a": 10.949, "b": 4.717, "c": 8.95, "beta": 114.21}, "sites": [["Y", "2a", 0, 0, 0], ["Y", "4i", 0.3352, 0, 0.3369], ["Zn", "4i", 0.3847, 0, 0.7136], ["In", "4i", 0.0589, 0, 0.3832], ["In", "4i", 0.2803, 0, 0.934]], "relaxed_in": "r²SCAN", "starting_structure": "a calculated one from the Alexandria database"}, "ground_state": {"method": "r²SCAN", "program": "dft", "energy_above_hull_meV_per_atom": 42, "magnetic_order": "none"}, "notes_on_the_results": {"notes": ["The free electrons' plasma energy is 4.10 eV (4.5 nearly perpendicular to the bc plane, 4.0 along b and 3.8 at 6° from c). The plasmon is given for light polarised in the direction in which the crystal conducts best. That polarisation's ε₁ first rises through zero at 1.68 eV, but with an ε₂ of 16 that is too damped to count as a plasmon. The lowest zero that is sharp, or has little loss, is the plasmon at 12.83 eV.", "For light polarised in the direction in which the crystal conducts best, the ε₂ of the transitions between bands is already over 1 at 0.3 eV, the lowest energy that is looked at, so no onset is given. A clear window, in which it stays under 1 just above the plasmon, is looked for only where the plasmon lies under 5 eV.", "At 633 nm, depending on the polarisation, the reflectance runs from 48 to 50%, a contrast of 3 points by the unrounded values.", "The absorption of a small sphere of it in water has no strong, clear peak between 0.5 and 5 eV, but rises to 67 μm² per μm³ by 5 eV. The sphere's plasmon needs ε₁ near −3.5 and a small ε₂.", "From 0.93 eV to 1.75 eV, ε₁ is negative for one polarisation and positive for another, and that is the widest of several such stretches. But to count as hyperbolic it has to be larger in size than ε₂ in both, and no such range is 0.05 eV wide. Within that stretch it comes nearest at 1.36 eV, where ε is −11 + 20i at 50° from a and 11 + 21i at 26° from c."]}, "run_times": {"this_property": ["r²SCAN single point with independent-particle optics (9 atoms, 288 k-points, 131 bands, k·p interpolation between the k-points): 3.0 min on 4 vCPUs (AMD EPYC)."]}}